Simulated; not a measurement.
{"formula": "Sr2MgPd4Al3", "space_group": "P-4m2", "property": "orbital make-up of the electronic states", "method": {"name": "r²SCAN, with Löwdin's projections of the states", "program": "our DFT code", "known_error": "In our tests on 61 crystals, our DFT code and VASP agreed within 0.05 eV on a centre and 1 point on a share nine times in ten, but another choice of orbitals often changes a share by 10 to 60% of itself, and typically moves a centre by 0.1 eV, or by 0.3 for an early metal's d and 0.7 for a metal's p."}, "notes": ["Our DFT code projects the states on free atoms' orbitals, made orthogonal by Löwdin's method, and our own script averages over energy, so counts and shares are approximate.", "A shell's centre is the mean energy of the middle 80% of its filled states, over all its element's atoms, and its marks are the means around their 10% and 90% points. Its count includes its share of the bonds, so a formally empty shell has one too.", "Energies are from the Fermi level, and states are counted down to −12 eV, or −17 for Al 3p. A shell may have gaps between its marks, so its centre is a mean and needn't be a level. Weight in a distant band can pull a mark far out, and the centre too.", "Densities of states are of both spins, and are converged to about 5%, except beside narrow peaks and in dips. Those at the Fermi level are averaged over about 0.1 eV, so beside a steep edge they take in its tail.", "The rest of the states lies in shells that aren't named, such as most elements' outer s, or in no orbital, as between the atoms. Most metals' empty p shells aren't projected on, so their neighbours' counts and shares take in part of that weight.", "The empty d shell of Sr is projected on for the shares, and not for the counts.", "The d shell of Sr is wide enough to take in part of the neighbours' states, so its weight at the Fermi level can be too high."], "structure": {"cell": {"a": 4.469, "c": 10.281}, "sites": [["Sr", "2g", 0, 0.5, 0.2599], ["Mg", "1a", 0, 0, 0], ["Pd", "1c", 0.5, 0.5, 0.5], ["Pd", "1d", 0, 0, 0.5], ["Pd", "2g", 0, 0.5, 0.8632], ["Al", "1b", 0.5, 0.5, 0], ["Al", "2g", 0, 0.5, 0.6138]], "relaxed_in": "r²SCAN", "starting_structure": "a calculated one from the Alexandria database"}, "values": {"filled_shells": {"Pd 4d": {"electrons_per_atom": 9.5, "centre_eV": -3.47, "lower_mark_eV": -4.6, "upper_mark_eV": -2.6}, "Al 3p": {"electrons_per_atom": 2.4, "centre_eV": -2.57, "lower_mark_eV": -4.8, "upper_mark_eV": -0.3}}, "states_at_the_fermi_level_per_eV_per_atom": 0.44, "mean_states_per_eV_per_atom_in_ranges_from_the_fermi_level": {"−1.5 to 0 eV": 0.37, "−0.3 to 0 eV": 0.46, "0 to 0.3 eV": 0.46, "0 to 1.5 eV": 0.49}, "shares_at_the_fermi_level_percent": {"Al 3p": 42, "Sr 4d": 20, "Pd 4d": 17, "the rest": 21}, "states_at_the_fermi_level_per_eV_per_atom_of_its_element": {"Sr 4d": 0.43, "Pd 4d": 0.18, "Al 3p": 0.61}}, "ground_state": {"method": "r²SCAN", "program": "our DFT code", "energy_above_hull_meV_per_atom": 11, "magnetic_order": "none"}, "notes_on_the_results": {"notes": ["Within 1.5 eV of the Fermi level the density of states, per eV and atom and averaged over about 0.1 eV, is highest (0.57) at +0.70 eV. Within 1.5 eV of the Fermi level it is lowest (0.22) at −1.45 eV."]}, "run_times": {"this_property": ["Our DFT code, r²SCAN single point with density of states, 2 runs (10 atoms, 256 k-points, 1,575-point k-mesh for the density of states): 35 to 39 s each on 16 vCPUs.", "Of these, the runs added for the analysis of the shells (methods run: r²SCAN) used 10 vCPU-minutes.", "Of these, the runs added for the analysis of the Fermi level (methods run: r²SCAN) used 9.3 vCPU-minutes.", "A calculation may also rest on runs that weren't added for it."]}}